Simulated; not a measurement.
{"formula": "Ca2AgSb", "space_group": "P4/mmm", "property": "relaxed structure and formation energy", "method": {"name": "r²SCAN+rVV10", "program": "dft"}, "notes": ["A learned potential took the relaxation's first steps, and DFT finished it. No distortion of lower symmetry was looked for, except any that an order of spins or orbitals brings, so the crystal may be unstable against one.", "The values with spin–orbit coupling rest on a further run, with no atom moved. All the others leave it out.", "The hull is built from a list of measured and predicted phases of these elements, in the same method. Most of those were relaxed by a learned potential and then loosely by DFT, which in a few left the potential's cell as it was.", "In our tests the cohesive energies of 22 transition metals missed by 0.4 eV per atom on average, and a compound carries its elements' errors in proportion.", "The states at the Fermi level are averaged over about 0.1 eV.", "The formation energy is relative to fcc Ca, fcc Ag and rhombohedral Sb."], "structure": {"cell": {"a": 5.091, "c": 4.028}, "sites": [["Ca", "2e", 0, 0.5, 0.5], ["Ag", "1a", 0, 0, 0], ["Sb", "1c", 0.5, 0.5, 0]], "relaxed_in": "r²SCAN+rVV10", "before_relaxation": {"source": "a calculated one from the Alexandria database", "space_group": "P4/mmm", "cell": {"a": 5.205, "c": 3.985}, "sites": [["Ca", "2e", 0, 0.5, 0.5], ["Ag", "1a", 0, 0, 0], ["Sb", "1c", 0.5, 0.5, 0]]}}, "values": {"formation_energy_eV_per_atom": -0.732, "energy_above_hull_meV_per_atom": 137, "cohesive_energy_eV_per_atom": 3.33, "band_gap_eV": 0.0, "states_at_fermi_level_per_eV_per_atom": 0.26, "unenhanced_sommerfeld_coefficient_mJ_per_K2_per_mol_of_atoms": 0.62, "density_g_per_cm3": 4.93, "volume_Å3_per_atom": 26.11, "magnetic_order": "none", "formation_energy_with_spin_orbit_eV_per_atom": -0.732, "band_gap_with_spin_orbit_eV": 0.0, "states_at_fermi_level_with_spin_orbit_per_eV_per_atom": 0.28, "dimensions_of_bonding": 3, "is_polar": false, "nearest_neighbours_Å": {"Ca–Ag": 3.25, "Ca–Sb": 3.25}, "neighbours": {"Ca": "4 Ag at 3.25 Å, 4 Sb at 3.25 Å and 4 Ca at 3.60 Å", "Ag": "8 Ca at 3.25 Å and 4 Sb at 3.60 Å", "Sb": "8 Ca at 3.25 Å and 4 Ag at 3.60 Å"}, "lowest_mixture_of_other_formulas": [{"formula": "Ca5Sb3", "space_group": "Pnma", "share_of_atoms": 0.667, "formation_energy_eV_per_atom": -1.196, "structure_is_from": "the Materials Project"}, {"formula": "Ca2Ag7", "space_group": "Cmcm", "share_of_atoms": 0.25, "formation_energy_eV_per_atom": -0.203, "structure_is_from": "the Materials Project"}, {"formula": "CaAg2", "space_group": "Imma", "share_of_atoms": 0.083, "formation_energy_eV_per_atom": -0.254, "structure_is_from": "the Materials Project"}], "energy_above_that_mixture_meV_per_atom": 137}, "notes_on_the_results": {"notes": ["Another structure of this formula, one built by analogy with a form of Ca₂AuSb, in space group Fm-3m, lies 31 meV per atom below the crystal. That structure has a formation energy of −0.763 eV per atom and 26.3 Å³ per atom, and is listed with 4 atoms in its primitive cell. On its own mesh of k-points, that structure's gap is 0.1 eV in r²SCAN+rVV10 (a full calculation, which looks between those k-points, may find it up to 1 eV narrower, or closed).", "No moments survive from a start with parallel spins.", "Its electrons could fill whole bands, but these overlap the next by at least 0.94 eV."], "on_the_method": {"known_error": "On compounds with a large volume per atom in our tests, it missed measured formation enthalpies by 0.06 eV per atom and volumes by 1.7% on average. Its competing phases and elements may have used any of our builds. Put on one zero, their energies agreed within 0.13 meV per atom in nine of ten, but about one magnetic run in fifty ended in another state."}}, "run_times": {"relaxation_and_ground_state": ["The learned potential PET-MAD, first guess at the structure, which DFT may not use (4 atoms): 11 s on 4 vCPUs (AMD EPYC).", "r²SCAN+rVV10 single point, 3 runs (4 atoms): from 7 s (300 k-points, light settings) to 9 s (300 k-points, spin-polarised, light settings) on 4 vCPUs (Intel Xeon), summing to 25 s.", "r²SCAN+rVV10 relaxation (4 atoms, 360 k-points, 4 steps): 14 s on 4 vCPUs (Intel Xeon).", "r²SCAN+rVV10 relaxation (4 atoms, 1,944 k-points, 5 steps): 17 s on 16 vCPUs (Intel Xeon).", "r²SCAN+rVV10 single point with band energies (4 atoms, 432 k-points, bands at 207 k-points): 15 s on 4 vCPUs (Intel Xeon).", "r²SCAN+rVV10 single point with density of states (4 atoms, 1,372 k-points): 19 s on 4 vCPUs (Intel Xeon).", "r²SCAN+rVV10+SOC single point with density of states (4 atoms, 1,372 k-points): 24 s on 16 vCPUs (Intel Xeon).", "Together these used 17 vCPU-minutes."]}}